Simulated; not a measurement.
{"formula": "Y4Co2In5", "space_group": "P2/m", "property": "relaxed structure and formation energy", "method": {"name": "r²SCAN", "program": "dft", "known_error": "On magnetic metals in our tests, it missed measured formation enthalpies by 0.08 eV per atom and volumes by 2% on average. Its competing phases and elements may have used any of our builds. Put on one zero, their energies agreed within 0.13 meV per atom in nine of ten, but about one magnetic run in fifty ended in another state."}, "notes": ["A learned potential took the relaxation's first steps, and DFT finished it. No distortion of lower symmetry was looked for, except any that an order of spins or orbitals brings, so the crystal may be unstable against one.", "The hull is built from a list of measured and predicted phases of these elements, in the same method. Most of those were relaxed by a learned potential and then loosely by DFT, which in a few left the potential's cell as it was.", "In our tests the cohesive energies of 22 transition metals missed by 0.4 eV per atom on average, and a compound carries its elements' errors in proportion.", "The states at the Fermi level are averaged over about 0.1 eV.", "A label such as Y1 counts that element's sites, in the structure's order.", "The formation energy is relative to hcp Y (ferromagnetic in r²SCAN, unlike the real metal; the moments lower that metal by about 40 meV per Y atom), ferromagnetic fcc Co (lower in r²SCAN than its usual form) and tetragonal In.", "Our list of phases has no other structure of this formula, so none was compared.", "r²SCAN puts the magnetic metals Cr, Fe and Co too low in energy beside many of their compounds, so one that has been made can seem unstable, most of all where that element is among its competing phases. In our tests, the formation energies of CoSb, Co₂P, Zr₂Co, HfCo₂, FeGe, FeSi and Cr₃Si lay about 0.1 to 0.2 eV per atom above measured ones, but those of Pt's alloys with Cr or Fe (CrPt₃, FePt, FePt₃ and Fe₃Pt) lay about as far below.", "r²SCAN can give a metal moments that are too large, or that the real one lacks, and can choose the wrong order."], "caution": "Some of these results are doubtful; see the notes after them.", "structure": {"cell": {"a": 7.641, "b": 3.595, "c": 9.48, "beta": 95.25}, "sites": [["Y", "2m", 0.2708, 0, 0.5605], ["Y", "2m", 0.327, 0, 0.1534], ["Co", "2n", 0.4391, 0.5, 0.3803], ["In", "1b", 0, 0.5, 0], ["In", "2n", 0.0535, 0.5, 0.3193], ["In", "2n", 0.3296, 0.5, 0.8502]], "relaxed_in": "r²SCAN", "before_relaxation": {"source": "a calculated one from the Alexandria database", "space_group": "P2/m", "cell": {"a": 7.638, "b": 3.669, "c": 9.347, "beta": 95}, "sites": [["Y", "2m", 0.2813, 0, 0.5651], ["Y", "2m", 0.3231, 0, 0.1626], ["Co", "2n", 0.4343, 0.5, 0.3798], ["In", "1b", 0, 0.5, 0], ["In", "2n", 0.0529, 0.5, 0.3299], ["In", "2n", 0.3382, 0.5, 0.856]]}}, "values": {"formation_energy_eV_per_atom": -0.44, "energy_above_hull_meV_per_atom": 70, "cohesive_energy_eV_per_atom": 3.89, "band_gap_eV": 0.0, "states_at_fermi_level_per_eV_per_atom": 0.52, "unenhanced_sommerfeld_coefficient_mJ_per_K2_per_mol_of_atoms": 1.23, "density_g_per_cm3": 6.71, "volume_Å3_per_atom": 23.57, "magnetic_order": "ferromagnetic", "kind_of_order_is_decided_in_this_method": false, "net_moment_μB_per_formula_unit": 1.26, "dimensions_of_bonding": 3, "is_polar": false, "nearest_neighbours_Å": {"Co–Co": 2.37, "Y–Co": 2.86, "Co–In": 2.93, "In–In": 3.0}, "neighbours": {"Y1": "4 Co (2 at 2.86 and 2 at 2.87 Å), 6 In (2 at 3.24, 2 at 3.28 and 2 at 3.34 Å) and 2 Y at 3.59 Å", "Y2": "2 Co at 2.87 Å (77° apart), 8 In at 3.18 to 3.39 Å and 2 Y at 3.59 Å", "Co": "1 Co at 2.37 Å, 6 Y (2 at 2.86 and 4 at 2.87 Å) and 2 In at 2.93 and 2.95 Å", "In1": "6 In (2 at 3.00, 2 at 3.02 and 2 at 3.59 Å) and 4 Y at 3.30 Å", "In2": "1 Co at 2.95 Å, 5 In (1 at 3.02, 1 at 3.21 and 3 at 3.59 Å) and 6 Y (2 at 3.24, 2 at 3.27 and 2 at 3.34 Å)", "In3": "1 Co at 2.93 Å, 5 In (2 at 3.00 to 3.21 and 3 at 3.59 to 3.67 Å) and 6 Y (2 at 3.18, 2 at 3.28 and 2 at 3.39 Å)"}, "lowest_mixture_of_other_formulas": [{"formula": "Y3In5", "space_group": "Pnma", "share_of_atoms": 0.43, "formation_energy_eV_per_atom": -0.621, "structure_is_from": "the Materials Project"}, {"formula": "YIn", "space_group": "Cmcm", "share_of_atoms": 0.372, "formation_energy_eV_per_atom": -0.621, "structure_is_by_analogy": true}, {"formula": "YCo11", "space_group": "I4_1/amd", "share_of_atoms": 0.198, "formation_energy_eV_per_atom": -0.06, "structure_is_from": "our own calculations"}], "energy_above_that_mixture_meV_per_atom": 70}, "notes_on_the_results": {"notes": ["The YIn in the mixture lies 17 meV per atom below a measured form, which is in space group Pm-3m (COD 1539397).", "The magnetic order is undecided, since the lowest states are too close to rank with confidence."]}, "run_times": {"relaxation_and_ground_state": ["The learned potential PET-OMat, first guess at the structure, which DFT may not use (11 atoms): 8 s on 4 vCPUs (AMD EPYC).", "r²SCAN single point, 2 runs (11 atoms): 16 s (120 k-points, light settings) and 21 s (48 k-points, spin-polarised) on 4 vCPUs (AMD EPYC).", "r²SCAN single point, 22 runs (spin-polarised): from 9 s (11 atoms, 120 k-points, light settings) to 61 s (44 atoms, 36 k-points, light settings) on 16 vCPUs, summing to 8.6 min.", "r²SCAN relaxation, 2 runs (11 atoms, spin-polarised): 36 s (160 k-points, 7 steps) and 41 s (384 k-points, 4 steps) on 16 vCPUs (AMD EPYC).", "r²SCAN single point, 5 runs (spin-polarised, light settings): from 22 s (11 atoms, 120 k-points) to 50 s (22 atoms, 64 k-points) on 16 vCPUs, summing to 2.9 min.", "r²SCAN single point with band energies (11 atoms, 384 k-points, bands at 258 k-points, spin-polarised): 39 s on 16 vCPUs (AMD EPYC).", "Together these used 3.6 vCPU-hours."]}}